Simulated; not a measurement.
{"formula": "SrPb3Se4", "space_group": "I4/mmm", "property": "relaxed structure and formation energy", "method": {"name": "r²SCAN+rVV10", "program": "dft"}, "notes": ["A learned potential took the relaxation's first steps, and DFT finished it. No distortion of lower symmetry was looked for, except any that an order of spins or orbitals brings, so the crystal may be unstable against one.", "The values with spin–orbit coupling rest on a further run, with no atom moved. All the others leave it out. In our tests on four compounds of Pb, formation energies lay 0.12 eV per atom below measured enthalpies on average without the coupling, and 0.03 below with it.", "The hull is built from a list of measured and predicted phases of these elements, in the same method. Most of those were relaxed by a learned potential and then loosely by DFT, which in a few left the potential's cell as it was.", "Without spin–orbit coupling, which lowers free atoms of Tl, Pb, Bi and Po, the cohesive energy is too high.", "A label such as Pb1 counts that element's sites, in the structure's order.", "The formation energy is relative to fcc Sr (ferromagnetic in r²SCAN+rVV10, unlike the real metal; the moments lower that metal by about 8 meV per Sr atom), fcc Pb and trigonal Se.", "Its two gaps alone don't show whether spin–orbit coupling has inverted the bands.", "Without spin–orbit coupling, the gap in r²SCAN+rVV10 of a compound of Pb, Bi or Po can be far wider than the real one, as it is in PbTe and Bi₂Te₃.", "With spin–orbit coupling a gap in r²SCAN+rVV10 is usually too narrow, unless the bands are inverted, so it needn't be nearer the real one than the gap without."], "values": {"formation_energy_eV_per_atom": -1.099, "energy_above_hull_meV_per_atom": 2, "cohesive_energy_eV_per_atom": 3.86, "band_gap_eV": 0.94, "gap_is_direct": true, "least_direct_gap_eV": 0.94, "density_g_per_cm3": 7.25, "volume_Å3_per_atom": 29.34, "magnetic_order": "none", "formation_energy_with_spin_orbit_eV_per_atom": -1.018, "band_gap_with_spin_orbit_eV": 0.21, "least_direct_gap_with_spin_orbit_eV": 0.21, "dimensions_of_bonding": 3, "is_polar": false, "nearest_neighbours_Å": {"Pb–Se": 3.08, "Sr–Se": 3.08}, "neighbours": {"Sr": "6 Se (4 at 3.08 and 2 at 3.10 Å) [SrSe₆ octahedron]", "Pb1": "6 Se at 3.08 Å [PbSe₆ octahedron]", "Pb2": "6 Se (4 at 3.08 and 2 at 3.09 Å) [PbSe₆ octahedron]", "Se1": "2 Sr at 3.08 Å and 4 Pb (2 at 3.08 and 2 at 3.09 Å)", "Se2": "5 Pb at 3.08 Å and 1 Sr at 3.10 Å"}, "lowest_mixture_of_other_formulas": [{"formula": "PbSe", "space_group": "Fm-3m", "share_of_atoms": 0.5, "formation_energy_eV_per_atom": -0.669, "structure_is_from": "the Materials Project"}, {"formula": "SrPbSe2", "space_group": "P4/mmm", "share_of_atoms": 0.5, "formation_energy_eV_per_atom": -1.533, "structure_is_from": "Alexandria"}], "energy_above_that_mixture_meV_per_atom": 2}, "structure": {"cell": {"a": 6.166, "c": 12.347}, "sites": [["Sr", "2a", 0, 0, 0], ["Pb", "2b", 0, 0, 0.5], ["Pb", "4d", 0, 0.5, 0.25], ["Se", "4c", 0, 0.5, 0], ["Se", "4e", 0, 0, 0.2509]], "relaxed_in": "r²SCAN+rVV10", "before_relaxation": {"source": "a guess, made by putting other elements into another crystal's structure, and relaxing or resizing it with learned potentials", "space_group": "I4/mmm", "cell": {"a": 6.202, "c": 12.411}, "sites": [["Sr", "2a", 0, 0, 0], ["Pb", "2b", 0, 0, 0.5], ["Pb", "4d", 0, 0.5, 0.25], ["Se", "4c", 0, 0.5, 0], ["Se", "4e", 0, 0, 0.2512]]}}, "notes_on_the_results": {"notes": ["Through its 6 Se, Sr shares edges with 12 Pb, and corners with 4 Sr (Sr–Se–Sr 180°) and 2 Pb. Through its 6 Se, Pb1 shares edges with 4 Sr and 8 Pb, and corners with 2 Sr and 4 Pb (Pb–Se–Pb 180°). Through its 6 Se, Pb2 shares edges with 4 Sr and 8 Pb, and corners with 6 Pb (Pb–Se–Pb 180°).", "Another structure of this formula, one from Alexandria in space group Cmmm, lies 9 meV per atom above the crystal.", "The relaxed crystal is itself among the listed phases, one built by analogy with a form of Pb₃SnSe₄.", "No moments survive from a start with parallel spins.", "The band gap is direct, at the zone-boundary point k = (0.5, 0.5, 0). Here k is in the reciprocal axes of the conventional cell."], "on_the_method": {"known_error": "On compounds with a large volume per atom in our tests, it missed measured formation enthalpies by 0.06 eV per atom and volumes by 1.7% on average. Its competing phases and elements may have used any of our builds. Put on one zero, their energies agreed within 0.13 meV per atom in nine of ten, but about one magnetic run in fifty ended in another state."}}, "run_times": {"relaxation_and_ground_state": ["The learned potential PET-MAD, first guess at the structure, which DFT may not use (8 atoms): 14 s on 4 vCPUs (Intel Xeon).", "r²SCAN+rVV10 single point, 3 runs (8 atoms): from 9 s (75 k-points) to 14 s (144 k-points) on 4 vCPUs (Intel Xeon), summing to 34 s.", "r²SCAN+rVV10 relaxation (8 atoms, 36 k-points, 4 steps): 14 s on 4 vCPUs (Intel Xeon).", "r²SCAN+rVV10 relaxation (8 atoms, 144 k-points, 4 steps): 13 s on 16 vCPUs (Intel Xeon).", "r²SCAN+rVV10 single point with band energies, 2 runs (8 atoms, 5×5×5 k-mesh): 11 s (bands at 4 k-points) and 22 s (bands at 61 k-points) on 4 vCPUs (Intel Xeon).", "r²SCAN+rVV10+SOC single point with band energies, 2 runs (8 atoms, 75 k-points): 5 s (bands at 10 k-points) and 17 s (with a search for the band edges over many further k-points) on 16 vCPUs.", "Together these used 16 vCPU-minutes."]}}